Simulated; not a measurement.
{"series": "Ions by the loss of X from CrX, in the gas", "what_changes": "the ligand X", "about": "These values are gathered from the members' own records, and the series may have further members that aren't given here. A pair of members is compared in the methods that have both. The methods disagree on it if two put it in opposite orders, each by more than any stated margin, and it's otherwise too close to tell if one is within that margin. Signs are counted likewise. A percentage is null where the mean size is within the margin. Agreement between methods doesn't show that they're right.", "quantities": [{"quantity": "the threshold at 0 K of dissociative attachment, with the electron on what is lost, in eV", "methods_and_checks": ["A threshold is the least energy that an electron has to bring for the parts at rest, with no barrier or resonance calculated, and a negative one means that the step gives out energy. Single points in PySCF, in a triple-zeta basis with diffuse functions (quadruple zeta for CCSD(T)), on ωB97X-D3(BJ) structures, with a shared spin–orbit shift and, unless the value is vertical, zero-point energy. A member may never have been made. Each ion has the lowest form that any start reached. Other isomers weren't searched for, and may lie lower. Thresholds of attachment aren't checked against measurements."], "members": [{"member": "e⁻ + CrCp → Cr + Cp⁻ (X = Cp)", "ωB97M-V": 0.72, "PBE0-D3(BJ)": 0.54, "r²SCAN-D4": 0.54, "B2GP-PLYP-D3(BJ)": 0.68, "CCSD(T)": 0.82}, {"member": "e⁻ + CrH → Cr + H⁻ (X = H)", "ωB97M-V": 1.49, "PBE0-D3(BJ)": 1.48, "r²SCAN-D4": 1.47, "B2GP-PLYP-D3(BJ)": 1.62, "CCSD(T)": 1.5}, {"member": "e⁻ + CrMe → Cr + CH3⁻ (X = Me)", "ωB97M-V": 1.92, "PBE0-D3(BJ)": 1.94, "r²SCAN-D4": 1.95, "B2GP-PLYP-D3(BJ)": 1.93, "CCSD(T)": 1.93}, {"member": "e⁻ + CrF → Cr + F⁻ (X = F)", "ωB97M-V": 1.63, "PBE0-D3(BJ)": 1.54, "r²SCAN-D4": 1.68, "B2GP-PLYP-D3(BJ)": 1.48, "CCSD(T)": 1.69}, {"member": "e⁻ + CrCl → Cr + Cl⁻ (X = Cl)", "ωB97M-V": 0.33, "PBE0-D3(BJ)": 0.24, "r²SCAN-D4": 0.27, "B2GP-PLYP-D3(BJ)": 0.33, "CCSD(T)": 0.36}, {"member": "e⁻ + CrBr → Cr + Br⁻ (X = Br)", "ωB97M-V": 0.04, "PBE0-D3(BJ)": -0.05, "r²SCAN-D4": -0.05, "B2GP-PLYP-D3(BJ)": 0.09, "CCSD(T)": 0.05}, {"member": "e⁻ + CrI → Cr + I⁻ (X = I)", "ωB97M-V": -0.28, "PBE0-D3(BJ)": -0.37, "r²SCAN-D4": -0.41, "B2GP-PLYP-D3(BJ)": -0.19, "CCSD(T)": -0.29}, {"member": "e⁻ + Cr(OH) → Cr + OH⁻ (X = OH, hydroxo)", "ωB97M-V": 1.94, "PBE0-D3(BJ)": 1.89, "r²SCAN-D4": 2.0, "B2GP-PLYP-D3(BJ)": 1.81, "CCSD(T)": 1.98}, {"member": "e⁻ + Cr(acac) → Cr + acac⁻ (X = acac, acetylacetonato)", "ωB97M-V": 0.77, "PBE0-D3(BJ)": 0.62, "r²SCAN-D4": 0.65, "B2GP-PLYP-D3(BJ)": 0.81, "CCSD(T)": 0.89}], "agreement": {"margin": 0.05, "all methods": {"on_each_member's_sign": {"agree": 8, "disagree": 0, "too_close_to_tell": 1}, "on_each_pair's_order": {"agree": 33, "disagree": 1, "too_close_to_tell": 2}}, "PBE0-D3(BJ) against ωB97M-V": {"on_each_member's_sign": {"agree": 8, "disagree": 0, "too_close_to_tell": 1}, "on_each_pair's_order": {"agree": 34, "disagree": 0, "too_close_to_tell": 2}, "mean_difference": -0.0811, "mean_absolute_difference_as_percent_of_the_mean_size": 8.4, "mean_absolute_difference_in_changes_between_members_as_percent_of_their_mean_size": 7.3}, "r²SCAN-D4 against ωB97M-V": {"on_each_member's_sign": {"agree": 8, "disagree": 0, "too_close_to_tell": 1}, "on_each_pair's_order": {"agree": 34, "disagree": 0, "too_close_to_tell": 2}, "mean_difference": -0.0511, "mean_absolute_difference_as_percent_of_the_mean_size": 8.1, "mean_absolute_difference_in_changes_between_members_as_percent_of_their_mean_size": 10.5}, "B2GP-PLYP-D3(BJ) against ωB97M-V": {"on_each_member's_sign": {"agree": 8, "disagree": 0, "too_close_to_tell": 1}, "on_each_pair's_order": {"agree": 33, "disagree": 1, "too_close_to_tell": 2}, "mean_difference": 0.0, "mean_absolute_difference_as_percent_of_the_mean_size": 7.0, "mean_absolute_difference_in_changes_between_members_as_percent_of_their_mean_size": 11.2}, "CCSD(T) against ωB97M-V": {"on_each_member's_sign": {"agree": 8, "disagree": 0, "too_close_to_tell": 1}, "on_each_pair's_order": {"agree": 34, "disagree": 0, "too_close_to_tell": 2}, "mean_difference": 0.0411, "mean_absolute_difference_as_percent_of_the_mean_size": 4.3, "mean_absolute_difference_in_changes_between_members_as_percent_of_their_mean_size": 5.1}}}, {"quantity": "the threshold at 0 K of dissociative ionisation, in eV", "methods_and_checks": ["A threshold is the least energy that an electron has to bring for the parts at rest, with no barrier or resonance calculated, and a negative one means that the step gives out energy. Single points in PySCF, in a triple-zeta basis with diffuse functions (quadruple zeta for CCSD(T)), on ωB97X-D3(BJ) structures, with a shared spin–orbit shift and, unless the value is vertical, zero-point energy. A member may never have been made. Each ion has the lowest form that any start reached. Other isomers weren't searched for, and may lie lower. The check that follows covers only the members that are marked as within it. On 16 measured thresholds of dissociative ionisation (of halomethanes, three hydrides and three carbonyls), ωB97M-V is off by a mean of 0.25 eV (2.1%), which passes the limit of 3% that was set beforehand, as do its trends."], "members": [{"member": "e⁻ + CrCp → Cr⁺ + Cp + 2 e⁻ (X = Cp)", "ωB97M-V": 9.27, "PBE0-D3(BJ)": 9.33, "r²SCAN-D4": 9.59, "B2GP-PLYP-D3(BJ)": 9.28, "CCSD(T)": 9.41}, {"member": "e⁻ + CrH → Cr⁺ + H + 2 e⁻ (X = H)", "ωB97M-V": 9.02, "PBE0-D3(BJ)": 9.13, "r²SCAN-D4": 9.52, "B2GP-PLYP-D3(BJ)": 8.89, "CCSD(T)": 9.0}, {"member": "e⁻ + CrMe → Cr⁺ + CH3 + 2 e⁻ (X = Me)", "ωB97M-V": 8.74, "PBE0-D3(BJ)": 8.93, "r²SCAN-D4": 9.19, "B2GP-PLYP-D3(BJ)": 8.65, "CCSD(T)": 8.76}, {"member": "e⁻ + CrF → Cr⁺ + F + 2 e⁻ (X = F)", "ωB97M-V": 11.74, "PBE0-D3(BJ)": 11.82, "r²SCAN-D4": 12.33, "B2GP-PLYP-D3(BJ)": 11.59, "CCSD(T)": 11.82}, {"member": "e⁻ + CrCl → Cr⁺ + Cl + 2 e⁻ (X = Cl)", "ωB97M-V": 10.69, "PBE0-D3(BJ)": 10.83, "r²SCAN-D4": 11.21, "B2GP-PLYP-D3(BJ)": 10.61, "CCSD(T)": 10.66}, {"member": "e⁻ + CrBr → Cr⁺ + Br + 2 e⁻ (X = Br)", "note": "The spin–orbit shift, which is only rough for a transition metal's ions, is 0.15 eV for this value.", "ωB97M-V": 10.04, "PBE0-D3(BJ)": 10.28, "r²SCAN-D4": 10.64, "B2GP-PLYP-D3(BJ)": 10.09, "CCSD(T)": 10.09}, {"member": "e⁻ + CrI → Cr⁺ + I + 2 e⁻ (X = I)", "note": "The spin–orbit shift, which is only rough for a transition metal's ions, is 0.28 eV for this value.", "ωB97M-V": 9.41, "PBE0-D3(BJ)": 9.67, "r²SCAN-D4": 9.96, "B2GP-PLYP-D3(BJ)": 9.49, "CCSD(T)": 9.43}, {"member": "e⁻ + Cr(OH) → Cr⁺ + OH + 2 e⁻ (X = OH, hydroxo)", "ωB97M-V": 10.41, "PBE0-D3(BJ)": 10.53, "r²SCAN-D4": 10.98, "B2GP-PLYP-D3(BJ)": 10.31, "CCSD(T)": 10.54}, {"member": "e⁻ + Cr(acac) → Cr⁺ + acac + 2 e⁻ (X = acac, acetylacetonato)", "ωB97M-V": 10.25, "PBE0-D3(BJ)": 10.37, "r²SCAN-D4": 10.72, "B2GP-PLYP-D3(BJ)": 10.38, "CCSD(T)": 10.42}], "agreement": {"margin": 0.05, "all methods": {"on_each_member's_sign": {"agree": 9, "disagree": 0}, "on_each_pair's_order": {"agree": 34, "disagree": 1, "too_close_to_tell": 1}}, "PBE0-D3(BJ) against ωB97M-V": {"on_each_member's_sign": {"agree": 9, "disagree": 0}, "on_each_pair's_order": {"agree": 36, "disagree": 0}, "mean_difference": 0.147, "mean_absolute_difference_as_percent_of_the_mean_size": 1.5, "mean_absolute_difference_in_changes_between_members_as_percent_of_their_mean_size": 7.3}, "r²SCAN-D4 against ωB97M-V": {"on_each_member's_sign": {"agree": 9, "disagree": 0}, "on_each_pair's_order": {"agree": 36, "disagree": 0}, "mean_difference": 0.508, "mean_absolute_difference_as_percent_of_the_mean_size": 5.1, "mean_absolute_difference_in_changes_between_members_as_percent_of_their_mean_size": 8.9}, "B2GP-PLYP-D3(BJ) against ωB97M-V": {"on_each_member's_sign": {"agree": 9, "disagree": 0}, "on_each_pair's_order": {"agree": 35, "disagree": 1}, "mean_difference": -0.0311, "mean_absolute_difference_as_percent_of_the_mean_size": 0.9, "mean_absolute_difference_in_changes_between_members_as_percent_of_their_mean_size": 10.7}, "CCSD(T) against ωB97M-V": {"on_each_member's_sign": {"agree": 9, "disagree": 0}, "on_each_pair's_order": {"agree": 35, "disagree": 0, "too_close_to_tell": 1}, "mean_difference": 0.0622, "mean_absolute_difference_as_percent_of_the_mean_size": 0.7, "mean_absolute_difference_in_changes_between_members_as_percent_of_their_mean_size": 7.7}}}, {"quantity": "the threshold at 0 K of dissociative attachment, with the electron on what remains, in eV", "methods_and_checks": ["A threshold is the least energy that an electron has to bring for the parts at rest, with no barrier or resonance calculated, and a negative one means that the step gives out energy. Single points in PySCF, in a triple-zeta basis with diffuse functions (quadruple zeta for CCSD(T)), on ωB97X-D3(BJ) structures, with a shared spin–orbit shift and, unless the value is vertical, zero-point energy. A member may never have been made. Each ion has the lowest form that any start reached. Other isomers weren't searched for, and may lie lower. Thresholds of attachment aren't checked against measurements."], "members": [{"member": "e⁻ + CrCp → Cr⁻ + Cp (X = Cp)", "ωB97M-V": 1.94, "PBE0-D3(BJ)": 1.95, "r²SCAN-D4": 1.9, "B2GP-PLYP-D3(BJ)": 2.05, "CCSD(T)": 2.0}, {"member": "e⁻ + CrH → Cr⁻ + H (X = H)", "ωB97M-V": 1.69, "PBE0-D3(BJ)": 1.75, "r²SCAN-D4": 1.82, "B2GP-PLYP-D3(BJ)": 1.66, "CCSD(T)": 1.59}, {"member": "e⁻ + CrMe → Cr⁻ + CH3 (X = Me)", "ωB97M-V": 1.41, "PBE0-D3(BJ)": 1.55, "r²SCAN-D4": 1.5, "B2GP-PLYP-D3(BJ)": 1.42, "CCSD(T)": 1.36}, {"member": "e⁻ + CrF → Cr⁻ + F (X = F)", "ωB97M-V": 4.41, "PBE0-D3(BJ)": 4.44, "r²SCAN-D4": 4.64, "B2GP-PLYP-D3(BJ)": 4.36, "CCSD(T)": 4.41}, {"member": "e⁻ + CrCl → Cr⁻ + Cl (X = Cl)", "ωB97M-V": 3.36, "PBE0-D3(BJ)": 3.44, "r²SCAN-D4": 3.52, "B2GP-PLYP-D3(BJ)": 3.37, "CCSD(T)": 3.25}, {"member": "e⁻ + CrBr → Cr⁻ + Br (X = Br)", "note": "The spin–orbit shift, which is only rough for a transition metal's ions, is 0.15 eV for this value.", "ωB97M-V": 2.71, "PBE0-D3(BJ)": 2.89, "r²SCAN-D4": 2.95, "B2GP-PLYP-D3(BJ)": 2.86, "CCSD(T)": 2.68}, {"member": "e⁻ + CrI → Cr⁻ + I (X = I)", "note": "The spin–orbit shift, which is only rough for a transition metal's ions, is 0.28 eV for this value.", "ωB97M-V": 2.08, "PBE0-D3(BJ)": 2.28, "r²SCAN-D4": 2.27, "B2GP-PLYP-D3(BJ)": 2.25, "CCSD(T)": 2.02}, {"member": "e⁻ + Cr(OH) → Cr⁻ + OH (X = OH, hydroxo)", "ωB97M-V": 3.09, "PBE0-D3(BJ)": 3.15, "r²SCAN-D4": 3.29, "B2GP-PLYP-D3(BJ)": 3.08, "CCSD(T)": 3.13}, {"member": "e⁻ + Cr(acac) → Cr⁻ + acac (X = acac, acetylacetonato)", "ωB97M-V": 2.92, "PBE0-D3(BJ)": 2.99, "r²SCAN-D4": 3.03, "B2GP-PLYP-D3(BJ)": 3.15, "CCSD(T)": 3.01}], "agreement": {"margin": 0.05, "all methods": {"on_each_member's_sign": {"agree": 9, "disagree": 0}, "on_each_pair's_order": {"agree": 34, "disagree": 1, "too_close_to_tell": 1}}, "PBE0-D3(BJ) against ωB97M-V": {"on_each_member's_sign": {"agree": 9, "disagree": 0}, "on_each_pair's_order": {"agree": 36, "disagree": 0}, "mean_difference": 0.0922, "mean_absolute_difference_as_percent_of_the_mean_size": 3.5, "mean_absolute_difference_in_changes_between_members_as_percent_of_their_mean_size": 6.9}, "r²SCAN-D4 against ωB97M-V": {"on_each_member's_sign": {"agree": 9, "disagree": 0}, "on_each_pair's_order": {"agree": 36, "disagree": 0}, "mean_difference": 0.146, "mean_absolute_difference_as_percent_of_the_mean_size": 5.9, "mean_absolute_difference_in_changes_between_members_as_percent_of_their_mean_size": 8.8}, "B2GP-PLYP-D3(BJ) against ωB97M-V": {"on_each_member's_sign": {"agree": 9, "disagree": 0}, "on_each_pair's_order": {"agree": 35, "disagree": 1}, "mean_difference": 0.0656, "mean_absolute_difference_as_percent_of_the_mean_size": 3.3, "mean_absolute_difference_in_changes_between_members_as_percent_of_their_mean_size": 10.6}, "CCSD(T) against ωB97M-V": {"on_each_member's_sign": {"agree": 9, "disagree": 0}, "on_each_pair's_order": {"agree": 35, "disagree": 0, "too_close_to_tell": 1}, "mean_difference": -0.0178, "mean_absolute_difference_as_percent_of_the_mean_size": 2.3, "mean_absolute_difference_in_changes_between_members_as_percent_of_their_mean_size": 7.6}}}]}